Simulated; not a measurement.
{"formula": "AgBSe2", "space_group": "I-42d", "property": "Pockels effect", "method": {"name": "r²SCAN perturbation theory for χ⁽²⁾, the Raman tensors, the Born charges and the vibrations at Γ, in a clamped cell at 0 K and at low optical frequency", "program": "The DFT code, with our own scripts for combining those by Veithen, Gonze and Ghosez's formula", "known_error": "In our tests on ten bulk crystals with gaps over 1.5 eV in r²SCAN, a main entry was typically 16% from the measured one and 0.6 to 1.3 times it, but three or four times off against films of AlN and GaN, and other entries were rougher."}, "notes": ["r is in Voigt's notation, with x, y and z along a, b and c. Symmetry gives the entries that aren't listed, and all change sign in the inverted crystal.", "Each largest value is over all polarisations of the light and directions of the field. The field's sense, which isn't given, is the one that makes r positive, and its parts' signs follow that.", "A field E changes the refractive index n by −n³rE/2.", "The remaining notes are on the crystal's structure and ground state.", "r²SCAN puts Cu's and Ag's filled d levels too high, so such a compound's gap is typically 0.6 to 1.1 eV too narrow, and can close."], "structure": {"cell": {"a": 5.79, "c": 9.119}, "sites": [["Ag", "4a", 0, 0, 0], ["B", "4b", 0, 0, 0.5], ["Se", "8d", 0.3302, 0.25, 0.125]], "relaxed_in": "r²SCAN", "starting_structure": "a calculated one from the Alexandria database"}, "values": {"largest_r_pm_per_V": 2.85, "largest_n3r_pm_per_V": 64.2, "largest_n3r_over_the_permittivity_along_the_field_pm_per_V": 6.07, "of_the_largest_r": {"light_polarised": "at θ = 48° from z and φ = 45° from x", "field": "at θ = 73° from z and φ = 45° from x", "electrons_part_pm_per_V": 1.76, "ions_part_pm_per_V": 1.08, "clamped_permittivity_along_the_field": 10.7, "vibrations_that_give_most": [{"frequency_cm-1": 27, "part_pm_per_V": 0.77, "kinetic_energy": "66% on Ag and 33% on Se"}, {"frequency_cm-1": 112, "part_pm_per_V": 0.28, "kinetic_energy": "58% on Ag and 38% on Se"}, {"frequency_cm-1": 578, "part_pm_per_V": -0.21, "kinetic_energy": "94% on B"}]}, "r_pm_per_V": {"r41": -2.73, "r63": -1.56}, "electrons_parts_pm_per_V": {"r41": -1.61, "r63": -1.46}, "ions_parts_pm_per_V": {"r41": -1.12, "r63": -0.1}, "refractive_indices_for_light_polarised": {"across c": 2.887, "along c": 2.752}}, "ground_state": {"method": "r²SCAN", "program": "dft", "energy_above_hull_meV_per_atom": 54, "magnetic_order": "none"}, "notes_on_the_results": {"notes": ["The electrons' response keeps r²SCAN's own gap, which is about 2.1 eV on its k-mesh, though a mesh can miss the band edges. The cell is clamped, as above its acoustic resonances, so the part that a piezoelectric strain adds is left out.", "The product n³r is largest for about the same light and field as r.", "The ratio of n³r to the clamped permittivity along the field is largest for about the same light and field as n³r."]}, "run_times": {"this_property": ["r²SCAN DFPT Raman tensors and χ⁽²⁾ with their ground state (8 atoms, 4×4×4 k-mesh, 6×6×6 k-mesh for the density and further k-points of its own for the field's response): 83 s on 16 vCPUs (AMD EPYC).", "r²SCAN DFPT Γ-point phonons, permittivity and Born charges with their ground state (8 atoms, 5×5×5 k-mesh, further k-points of its own for the field's response): 32 s on 16 vCPUs (AMD EPYC).", "Together these used 31 vCPU-minutes."]}}